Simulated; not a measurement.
{"formula": "NaAsF6", "space_group": "R-3", "property": "electronic permittivity and Born charges", "method": {"name": "HSE06 perturbation theory, with the ions held, on the structure from r²SCAN", "program": "dft", "known_error": "In our tests of HSE06 on 19 crystals without moments, the electronic permittivity was typically 2% from the measured one, and at worst 35% too low."}, "notes": ["The indices and the reflectance, at normal incidence, hold well below the gap and above the vibrations, and the polarisability is by Clausius and Mossotti's relation. A single permittivity is a mean over directions, and the single index and the reflectance follow from the mean electronic permittivity. The principal indices are listed lowest first, and the birefringence is their spread.", "Tensors have x along a and y in the plane of a and b, and a Born tensor is that of the atom at its site's listed position, with a row for each direction of the field.", "The structure's stability wasn't tested in HSE06.", "The remaining notes are on the crystal's structure and ground state.", "The gap of a halide in r²SCAN is typically 25 to 35% too narrow, by our tests."], "structure": {"cell": {"a": 5.154, "c": 14.157}, "sites": [["Na", "3a", 0, 0, 0], ["As", "3b", 0, 0, 0.5], ["F", "18f", 0.0112, 0.2806, 0.571]], "relaxed_in": "r²SCAN", "starting_structure": "a calculated one from the Materials Project"}, "values": {"electronic_permittivity": 1.82, "refractive_index": 1.35, "principal_refractive_indices": [1.347, 1.349, 1.349], "birefringence": 0.002, "reflectance_below_the_gap": 0.022, "electronic_polarisability_Å3_per_formula_unit": 5.55, "electronic_permittivity_tensor": [[1.82, 0, 0], [0, 1.82, 0], [0, 0, 1.81]], "born_charges_e": [{"site": "Na", "mean": 1.15, "tensor": [[1.12, -0.08, 0], [0.08, 1.12, 0], [0, 0, 1.2]]}, {"site": "As", "mean": 3.86, "tensor": [[3.89, 0.06, 0], [-0.06, 3.89, 0], [0, 0, 3.78]]}, {"site": "F", "mean": -0.83, "tensor": [[-0.68, 0.15, 0.12], [0.14, -0.99, -0.31], [0.11, -0.3, -0.83]]}]}, "ground_state": {"method": "r²SCAN", "program": "dft", "energy_above_hull_meV_per_atom": 0, "magnetic_order": "none"}, "run_times": {"this_property": ["HSE06 single point (8 atoms, 25 k-points): 6 s on 16 vCPUs (AMD EPYC).", "HSE06 DFPT permittivity and Born charges with their ground state (8 atoms, 25 k-points, further k-points of its own for the field's response): 18 s on 16 vCPUs (AMD EPYC).", "Together these used 6.4 vCPU-minutes."]}}